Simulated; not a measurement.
{"formula": "In2GeTe4", "space_group": "I-4", "property": "Seebeck coefficient against doping and temperature", "of": {"carriers": "holes"}, "method": {"name": "Boltzmann equation at a constant relaxation time, on r²SCAN's bands with spin–orbit coupling and without rVV10", "program": "The DFT code and BoltzTraP2 26.3.1", "known_error": "In our tests on 18 doped crystals with gaps under 1 eV in r²SCAN, it missed 76 measured coefficients by 24 μV/K in the median, and nine in ten by under 100."}, "notes": ["BoltzTraP2 interpolated the bands from 432 k-points that symmetry leaves distinct, and misses further points near the edges by about 1 meV.", "Each mass is that of one parabolic band with as many holes and the same conductivity or Seebeck coefficient. Those are of the holes alone, and count the undoped crystal's own among them.", "The values without an axis are for grains of all orientations side by side.", "While one sign of carrier conducts, the coefficient depends on how the relaxation time changes with energy, and not on its length. The second set of values has scattering in proportion to the density of states, which in doped crystals missed measurements by more, nearly always falling short, and sometimes had the wrong sign.", "The highest power factor is sought among the dopings of 10¹⁷ to 10²¹ per cm³ that give the coefficient the carriers' own sign, and leave the Fermi level within 0.5 eV of the gap.", "Doping only moves the Fermi level in the static crystal's bands, which is crude at 10²¹ per cm³. Phonon drag and polarons are left out, and whether the crystal can be so doped or so heated isn't calculated.", "The remaining notes are on the crystal's structure and ground state.", "Without spin–orbit coupling, a narrow gap in r²SCAN+rVV10 of a compound of Sb, Te, Hg or Tl can be too wide as well as too narrow."], "caution": "Some of these results are doubtful; see the notes after them.", "structure": {"cell": {"a": 6.387, "c": 12.404}, "sites": [["In", "2a", 0, 0, 0], ["In", "2c", 0, 0.5, 0.25], ["Ge", "2b", 0, 0, 0.5], ["Te", "8g", 0.2203, 0.7337, 0.8598]], "relaxed_in": "r²SCAN+rVV10", "starting_structure": "a calculated one from the Open Quantum Materials Database"}, "values": {"net_doping_per_cm3": [1e+18, 1e+19, 1e+20, 1e+21], "seebeck_coefficient_microvolt_per_K": {"300 K": [606, 410, 228, 67], "600 K": [613, 496, 300, 110], "900 K": [-22, 342, 329, 134]}, "seebeck_coefficient_with_scattering_by_density_of_states_microvolt_per_K": {"300 K": [499, 306, 149, 55], "600 K": [529, 439, 252, 91], "900 K": [-51, 294, 297, 116]}, "seebeck_coefficient_by_axis_microvolt_per_K": {"a": {"300 K": [614, 418, 235, 68], "600 K": [622, 500, 304, 111], "900 K": [2, 355, 332, 134]}, "c": {"300 K": [574, 378, 197, 59], "600 K": [571, 473, 280, 103], "900 K": [-132, 272, 317, 130]}}, "conductivity_over_relaxation_time_1e18_per_ohm_m_s": {"300 K": [0.029, 0.29, 2.8, 27], "600 K": [0.029, 0.27, 2.7, 25], "900 K": [0.23, 0.33, 2.5, 22]}, "conductivity_over_relaxation_time_by_axis_1e18_per_ohm_m_s": {"a": {"300 K": [0.035, 0.35, 3.4, 35], "600 K": [0.037, 0.34, 3.4, 32], "900 K": [0.29, 0.42, 3.1, 29]}, "c": {"300 K": [0.018, 0.18, 1.6, 11], "600 K": [0.014, 0.13, 1.3, 10], "900 K": [0.13, 0.16, 1.1, 9.4]}}, "undoped_seebeck_coefficient_microvolt_per_K": {"600 K": -143, "900 K": -85}, "undoped_seebeck_coefficient_with_scattering_by_density_of_states_microvolt_per_K": {"600 K": -250, "900 K": -105}, "undoped_seebeck_coefficient_by_axis_microvolt_per_K": {"a": {"600 K": -118, "900 K": -61}, "c": {"600 K": -250, "900 K": -190}}, "undoped_conductivity_over_relaxation_time_1e18_per_ohm_m_s": {"600 K": 0.013, "900 K": 0.24}, "undoped_conductivity_over_relaxation_time_by_axis_1e18_per_ohm_m_s": {"a": {"600 K": 0.015, "900 K": 0.29}, "c": {"600 K": 0.0072, "900 K": 0.13}}, "undoped_carriers_of_each_sign_per_cm3": {"600 K": 1.9e+17, "900 K": 4.1e+18}, "fermi_level_below_the_valence_band_top_eV": {"300 K": [-0.11, -0.05, 0.02, 0.15], "600 K": [-0.28, -0.16, -0.04, 0.13], "900 K": [-0.36, -0.28, -0.11, 0.11]}, "conductivity_mass_in_electron_masses": {"300 K": [0.97, 0.97, 1.0, 1.1], "600 K": [1.0, 1.0, 1.1, 1.1], "900 K": [1.1, 1.1, 1.1, 1.3]}, "seebeck_mass_in_electron_masses": {"300 K": [2.4, 2.4, 2.6, 2.3], "600 K": [2.4, 2.4, 2.4, 2.0], "900 K": [2.1, 2.1, 2.0, 1.7]}, "highest_power_factor_over_relaxation_time_1e10_W_per_m_K2_s": {"300 K": 19, "600 K": 36, "900 K": 45}, "doping_at_that_power_factor_per_cm3": {"300 K": 3e+20, "600 K": 5e+20, "900 K": 6e+20}, "seebeck_coefficient_at_that_power_factor_microvolt_per_K": {"300 K": 143, "600 K": 169, "900 K": 180}, "gap_of_these_bands_eV": 0.71}, "ground_state": {"method": "r²SCAN+rVV10", "program": "dft", "energy_above_hull_meV_per_atom": 111, "magnetic_order": "none"}, "notes_on_the_results": {"notes": ["The undoped crystal's own electrons and holes change the coefficient by 10 μV/K or more up to 10¹⁸ per cm³ at 600 K and up to 10¹⁹ at 900 K, and the second set's often at heavier doping and lower temperature too. Those values, of which some even have their sign reversed, hang on the gap, and on giving electrons and holes the same relaxation time. r²SCAN usually makes a gap too narrow. HSE06 gives these bands a gap of 0.99 eV.", "The bands have a gap of 0.71 eV, against a gap of 0.77 eV without spin–orbit coupling.", "Within 0.3 eV of their top, the valence bands have maxima at a point near k = (0.08, 0.36, 0) (4 valleys, in one spin–orbit branch), at the zone-boundary point k = (0.5, 0, 0.5) (4 valleys, in one spin–orbit branch, 0.06 eV lower) and at a point near k = (0.39, 0, 0) (4 valleys, in one spin–orbit branch, 0.06 eV lower). Here k is in the reciprocal axes of the conventional cell. Valleys with a barrier of under 15 meV between them count as one. Where the coupling parts the spins, a valley that is named for a point may lie beside it.", "The undoped values hang on the gap, and the coefficient above all on the assumption that electrons and holes have the same relaxation time. At 300 K the gap is too wide for the sums to give them."]}, "run_times": {"this_property": ["r²SCAN single point, 2 runs (7 atoms): 6 s (36 k-points) and 12 s (144 k-points) on 4 vCPUs (AMD EPYC).", "r²SCAN single point with band energies, 4 runs (7 atoms, 5×5×5 k-mesh): from 7 s (bands at 15 k-points) to 29 s (bands at 77 k-points) on 4 vCPUs (AMD EPYC), summing to 88 s.", "r²SCAN+SOC single point with band energies, 3 runs (7 atoms, 75 k-points): from 15 s (bands at 26 k-points) to 83 s (bands at 267 k-points) on 16 vCPUs (AMD EPYC), summing to 2.8 min.", "BoltzTraP2, band interpolation and Boltzmann transport (7 atoms, 16 bands, 432 irreducible k-points): 6 s on 4 vCPUs (AMD EPYC).", "BoltzTraP2, band interpolation and search for valleys (7 atoms, 16 bands, 432 irreducible k-points): 4 s on 4 vCPUs (AMD EPYC).", "Together these used 52 vCPU-minutes."]}}